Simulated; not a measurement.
{"formula": "AgAuIn2", "space_group": "Amm2", "property": "plasma frequency and Fermi velocity", "method": {"name": "r²SCAN", "program": "The DFT code and BoltzTraP2 26.3.1", "known_error": "In our tests on 28 metals, its plasma frequencies missed the measured ones by 13% in the median and were mostly too high, most of all in the magnets Fe and FeSn, at 1.7 and 2.6 times the measured."}, "notes": ["BoltzTraP2 interpolated the bands from 1744 irreducible k-points. The sums over the Fermi surface are at 300 K, without spin–orbit coupling. The plasma frequency is Drude's, unscreened. All electrons are taken to have one mean free path λ, which isn't calculated. Correlations that make electrons heavier are left out."], "structure": {"cell": {"a": 4.395, "b": 3.614, "c": 10.628}, "sites": [["Ag", "2a", 0, 0, 0], ["Au", "2b", 0.5, 0, 0.1709], ["In", "2a", 0, 0, 0.7346], ["In", "2b", 0.5, 0, 0.4367]], "relaxed_in": "r²SCAN", "starting_structure": "a calculated one from the Alexandria database"}, "values": {"plasma_frequency_eV": 7.48, "rms_fermi_velocity_1e5_m_per_s": 12.3, "resistivity_times_mean_free_path_1e-16_ohm_m2": 11.1, "lowest_plasma_frequency_eV": 7.14, "highest_plasma_frequency_eV": 7.93, "resistivity_times_mean_free_path_along_best_axis_1e-16_ohm_m2": 10.0, "resistivity_times_mean_free_path_along_worst_axis_1e-16_ohm_m2": 12.3}, "ground_state": {"method": "r²SCAN", "program": "dft", "energy_above_hull_meV_per_atom": 92, "magnetic_order": "none"}, "notes_on_the_results": {"notes": ["The plasma frequency is 7.93 eV along a, 7.37 along b and 7.14 along c, with a root mean square of 7.48. On their own k-mesh, these sums have 0.30 states per eV and atom at the Fermi level.", "The resistivity times λ is 10.0 × 10⁻¹⁶ Ω m² along a, 11.3 along b and 12.3 along c, with a harmonic mean of 11.1.", "The remaining notes are on the crystal's structure and ground state.", "The crystal's relaxation began in space group Pm with 4 atoms in the primitive cell, and ended within 0.03 Å of the higher symmetry of space group Amm2."]}, "run_times": {"this_property": ["r²SCAN single point with band energies, 3 runs (4 atoms, 528 k-points): from 25 s (bands at 252 k-points) to 32 s (bands at 320 k-points) on 4 vCPUs (AMD EPYC), summing to 84 s.", "r²SCAN single point with band energies, 2 runs (4 atoms, 528 k-points): 11 s (bands at 649 k-points) and 23 s (bands at 1,744 k-points) on 16 vCPUs (AMD EPYC).", "BoltzTraP2, band interpolation and Boltzmann transport, 3 runs (4 atoms, 4 bands): from 7 s (252 irreducible k-points) to 19 s (1,744 irreducible k-points) on 4 vCPUs (AMD EPYC), summing to 35 s.", "Together these used 17 vCPU-minutes."]}}